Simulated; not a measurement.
{"material": "amorphous Ge₃₂As₂₄Te₄₄", "nominal_atomic_percent": {"As": 24.0, "Ge": 32.0, "Te": 44.0}, "how_its_cells_were_made": "A learned potential (a NEP) cooled 6 melts of about 100 atoms (starting temperature 1200 K) at 0.7 K/ps, under 0.3 GPa, and another, PET-MAD, annealed them. VASP, in r²SCAN+rVV10 without spin, then relaxed each glass's atoms and volume at 0 K. The melts were cooled under a load, which was chosen to bring six trial glasses near their measured densities. So fast a quench leaves more disorder than a real glass has, and the composition may really crystallise or unmix.", "cell": "Number 5 of 6. One cell's values scatter about the glass's.", "atoms_in_the_cell": {"As": 24, "Ge": 32, "Te": 44}, "structure": {"method": "A learned potential's quench, last relaxed in r²SCAN+rVV10 by our DFT code.", "cubic_cell_side_angstrom": 14.433, "positions_angstrom": {"As": [[5.86, 13.53, 3.6], [7.28, 13.5, 6.98], [14.21, 14.31, 6.77], [13.52, 9.83, 6.86], [4.88, 5.03, 6.88], [12.6, 8.77, 12.88], [7.19, 6.88, 11.97], [6.79, 11.91, 5.19], [11.82, 4.98, 9.83], [6.3, 6.91, 5.96], [2.31, 3.09, 1.66], [5.34, 6.18, 3.78], [7.77, 4.14, 9.76], [10.79, 7.08, 12.97], [4.77, 11.95, 2.02], [0.68, 13.08, 4.8], [9.24, 8.15, 11.27], [1.4, 13.17, 8.3], [0.04, 5.04, 14.0], [5.51, 12.55, 8.44], [3.39, 5.15, 4.88], [6.38, 6.52, 9.66], [8.26, 4.63, 12.12], [4.71, 8.83, 6.22]], "Ge": [[9.48, 8.44, 0.12], [9.48, 4.9, 1.78], [1.21, 11.39, 12.35], [9.15, 12.31, 8.29], [11.95, 0.68, 9.23], [14.17, 3.03, 4.67], [1.9, 1.28, 9.88], [14.23, 11.28, 8.79], [1.19, 1.88, 6.26], [1.01, 8.66, 5.82], [5.46, 11.16, 12.24], [2.32, 7.84, 13.16], [13.2, 12.28, 12.65], [9.09, 11.46, 4.36], [3.66, 0.17, 13.55], [10.7, 8.71, 2.32], [0.02, 8.31, 2.39], [8.13, 1.48, 9.82], [12.81, 3.07, 8.45], [7.8, 14.17, 2.16], [14.41, 7.54, 14.19], [3.7, 2.97, 3.71], [10.7, 2.26, 1.8], [13.14, 11.47, 5.07], [13.84, 7.8, 10.95], [7.58, 3.05, 4.34], [4.25, 8.04, 2.61], [13.43, 1.46, 14.05], [4.38, 3.44, 11.04], [0.74, 1.25, 1.41], [5.91, 10.11, 8.05], [9.77, 13.99, 13.14]], "Te": [[6.17, 3.18, 12.86], [13.99, 0.29, 11.81], [9.79, 1.47, 7.74], [5.1, 9.09, 10.3], [8.7, 10.26, 12.85], [12.19, 3.75, 13.68], [1.9, 13.47, 0.91], [4.49, 1.66, 9.18], [7.67, 6.73, 0.86], [2.18, 2.61, 12.23], [11.73, 14.2, 0.68], [8.97, 5.2, 4.36], [10.4, 1.55, 11.38], [12.08, 3.76, 5.97], [1.34, 9.58, 10.3], [9.59, 5.52, 8.52], [12.72, 7.16, 8.66], [3.43, 6.44, 0.74], [1.09, 3.54, 8.3], [3.21, 12.88, 11.4], [0.56, 5.46, 11.45], [12.11, 11.58, 10.25], [13.45, 0.85, 3.39], [5.9, 2.82, 2.34], [3.35, 0.87, 5.21], [6.2, 9.72, 2.09], [10.92, 12.79, 5.78], [8.52, 1.49, 0.25], [5.93, 13.09, 14.43], [3.96, 5.94, 10.54], [7.03, 12.74, 10.6], [2.58, 10.24, 14.27], [9.48, 8.9, 4.64], [11.73, 6.34, 1.96], [9.28, 1.06, 4.03], [12.81, 10.45, 2.47], [13.64, 7.12, 4.67], [2.76, 7.59, 7.46], [2.14, 9.62, 3.52], [8.47, 9.71, 7.78], [9.21, 11.97, 1.8], [6.43, 2.89, 6.64], [0.6, 4.69, 2.8], [2.57, 11.8, 6.38]]}}, "density": {"method": "The volume that VASP's r²SCAN+rVV10 gave after the learned potential's quench.", "known_error": "It was about 4% under the measured density in 32 chalcogenide glasses and films.", "g_per_cm3": 5.38}, "thermal_conductivity": {"method": "Calculated by the harmonic theory of Allen and Feldman, in r²SCAN+rVV10 without spin, by our plane-wave PAW DFT code. That relaxed the cell's atoms again at its volume, to 0.003 eV/Å, and found its force constants by perturbation theory, at 300 eV and Γ. They were interpolated to 4×4×4 wavevectors. The long-ranged forces of the Born charges are left out in this cell, where the filled and empty levels at that k-point, which may be a defect's, lie within 0.5 eV, and the levels there are smeared by 0.05 eV. A mode's diffusivity sums its couplings to the others by the heat flux, and we gave that sum's delta function a Gaussian's standard deviation of 0.35 meV, which is four spacings of the lower half of the modes. The modes have Bose–Einstein statistics, and the structure is frozen at every temperature. Anharmonicity, the long free paths of sound waves, any electrons' heat and a film's interfaces are left out.", "known_error": "It usually reads low, and it failed its check on changes. For about 35 chalcogenide glasses and films at room temperature, it gave a median of about 0.75 of the measured value, and 0.6 to 1.15 for eight in ten. Most bulk selenides read about 0.7, as did Ge₂Sb₂Te₅, the best-measured film, while one laboratory's films and two Te-rich glasses mostly read high. It followed the changes among bulk Ge–Ga–Se glasses, but among like tellurides it did worse than assuming none. Other temperatures are unchecked, and many such glasses soften or crystallise below 600 K.", "at_300_k_w_per_m_k": 0.158, "along_x_y_and_z_at_300_k_w_per_m_k": [0.152, 0.162, 0.162], "by_temperature_w_per_m_k": {"100 K": 0.146, "150 K": 0.153, "200 K": 0.156, "250 K": 0.158, "300 K": 0.158, "400 K": 0.159, "500 K": 0.16, "600 K": 0.16}}, "run_times": ["r²SCAN+rVV10 relaxation, perturbation theory and Allen–Feldman sums in our DFT code (100 atoms): 949 s on 16 vCPUs (AMD EPYC)."]}